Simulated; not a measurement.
{"material": "amorphous SiO₂/largely crystalline HfO₂ with an oxide layer of 75% Te and 25% Sr", "family": "dipole layers between amorphous silica and largely crystalline hafnia", "design": {"dopant": "Sr", "codopant": "Te", "share": 75}, "added_cations_1e14_per_cm2": {"Sr": 1.81, "Te": 5.44}, "method": "Learned potentials made this structure. NEP89 quenched the two films, and PET-MAD relaxed them, and then, with every mass set to 25 u, melted the middle of the stack at 5000 K, held it at 3200 K for 4.5 ps, cooled it to 1400 K in 9 ps and then to 100 K, and relaxed it. r²SCAN at 500 eV (PAW, Γ point, dipole correction) then relaxed it for up to 12 steps, towards 0.12 eV/Å. Atoms tagged 0 stayed where the potentials put them, and those tagged 2 moved as one body. The undoped stacks' and crystalline oxides' values were calculated beforehand in the DFT code, with the same PAW files. A threshold shift is the vacuum step of a blank, which is the same stack with a layer of HfO₂, less this stack's.", "check_against_measurements": "This method missed its check: for six elements, differences between mean shifts were 0.32 V off, where 0.25 was allowed and predicting no change gives 0.44. That supports a large change's direction, and not its size. The other quantities are unchecked. Measured with Sr alone, in other stacks: the most negative of five caps of unknown dose (Kirsch et al., Applied Physics Letters, 2008), whose shifts were 0.25 to 0.6 V in size (Sivasubramani et al., VLSI Symposium 2007). No measured shift was compared for Te.", "limits": "There is no silicon channel, gate metal or fixed charge, and the layer was put at the interface by hand. The potentials have no explicit long-range electrostatics. PET-MAD's energies favour large dipoles more than r²SCAN's do, so it probably exaggerates differences between layers. The slab's free faces can set its gap. The melt's height is fixed by an assumed volume for each oxide, which the added thickness mostly repeats.", "note": "This is one small glass. Its step scatters from glass to glass by 0.6 to 1.2 V, depending on the layer, so only the mean of many is a prediction. A state's shares are as the DFT code divides it among the atoms, and another division would give other shares.", "zero_of_the_shifts": "The blank only adds HfO₂ to HfO₂, which should shift nothing, yet its vacuum step lies 0.26 ± 0.05 V from that of the stack with no layer, for an unknown cause. So the zero of these shifts is unsure by about that much, and those from the blank were mostly more negative than the measured ones.", "threshold_shift_of_all_cells_V": {"mean": -0.873, "standard_error": 0.079, "cells": 127, "mean_from_the_stack_with_no_layer": -0.61}, "r2SCAN": {"vacuum_step_hafnia_less_silica_eV": -0.201, "slab_gap_eV": 3.815, "highest_filled_state_shares": {"O": 0.95, "Si": 0.0, "Hf": 0.04, "Te": 0.0, "Sr": 0.0}, "lowest_empty_state_shares": {"O": 0.45, "Si": 0.0, "Hf": 0.06, "Te": 0.48, "Sr": 0.0}, "threshold_shift_V": -1.621, "largest_force_left_eV_per_angstrom": 0.178, "dopants": {"Sr": {"effective_coordination_number": 5.34, "oxygen_bond_angstrom": 2.58, "share_of_its_oxygens_on_Si": 0.11, "share_of_its_oxygens_on_Hf": 0.44}, "Te": {"effective_coordination_number": 3.25, "oxygen_bond_angstrom": 1.916, "share_of_its_oxygens_on_Si": 0.15, "share_of_its_oxygens_on_Hf": 0.6}}, "Si_O_Si_bridges": 46, "oxygens_on_one_Si": 4, "O_O_bonds": 0}, "structure_from_the_learned_potentials": {"cell_angstrom": [10.5, 10.5, 30.0], "elements": "O O Si O O O O O O Si Si Si Si O O Si O Si O O O Si Si O O Si O O Si O O O O Si O Si Si O O Si O O O O O O O O Si O O O Si O O O O Si Si Si Si O Si Si O O O O O Si O O Hf O O Hf O Hf Hf O O O Hf Hf O O Hf O Hf O Hf O O O Hf O Hf O O O O O Hf O O O O O O O O O O O O O O O O Hf O O Hf Hf O O O Hf O O Hf Hf O O O Hf O O Hf Hf O Hf Hf Hf O O Te O O Te O Te O O O O O Te Sr O O O Te O Te Sr", "tags": "1100100101001000111011101110101010011110011010010110010101100001001110102121212121212111222222121111122122221112111121111112112222112222122121221111111111111111111111", "positions_angstrom": [[1.564, 2.628, 10.238], [4.487, 8.548, 9.988], [0.344, 5.976, 6.281], [9.718, 9.804, 5.469], [4.134, 1.854, 10.082], [4.152, 6.838, 7.968], [7.251, 0.693, 5.354], [8.511, 4.003, 11.299], [0.529, 8.757, 7.588], [7.186, 10.285, 11.411], [0.458, 9.596, 8.96], [3.5, 6.407, 6.541], [5.874, 6.235, 12.96], [6.832, 5.11, 6.831], [0.654, 3.058, 8.012], [5.507, 4.121, 6.699], [7.033, 10.275, 9.81], [9.546, 8.418, 11.281], [7.931, 5.581, 9.268], [6.113, 8.684, 7.973], [9.495, 2.054, 9.988], [5.326, 2.955, 9.67], [8.232, 5.584, 10.878], [4.323, 5.068, 6.084], [0.417, 8.921, 12.081], [1.811, 9.58, 11.495], [4.916, 4.95, 13.272], [5.189, 3.599, 8.207], [0.42, 2.096, 9.26], [5.562, 2.706, 5.827], [7.034, 5.971, 11.871], [8.28, 10.356, 7.557], [5.698, 9.882, 11.953], [6.818, 10.139, 8.24], [4.544, 0.043, 5.437], [2.798, 2.011, 11.045], [4.654, 3.622, 12.411], [2.138, 0.677, 11.721], [9.681, 9.052, 9.789], [5.759, 1.071, 5.991], [3.595, 9.379, 7.588], [4.964, 7.348, 12.292], [6.88, 2.5, 9.739], [9.48, 6.137, 7.21], [3.113, 3.11, 12.206], [8.721, 3.647, 7.561], [3.735, 7.748, 5.579], [1.75, 9.287, 9.906], [0.486, 8.895, 5.954], [7.771, 1.276, 11.8], [9.359, 6.775, 11.2], [1.92, 6.02, 6.758], [4.563, 8.34, 8.392], [4.733, 2.658, 15.695], [1.916, 9.595, 5.509], [5.193, 3.998, 10.916], [0.292, 7.362, 5.384], [4.608, 8.72, 11.589], [5.621, 1.781, 14.613], [8.717, 0.44, 6.085], [3.476, 9.358, 5.959], [0.119, 4.393, 5.802], [10.071, 3.192, 6.796], [8.145, 2.491, 10.749], [9.642, 1.796, 6.084], [0.574, 0.648, 8.584], [3.112, 8.951, 12.193], [5.127, 5.543, 18.864], [5.358, 2.353, 13.102], [8.234, 5.179, 7.698], [8.224, 9.124, 11.907], [5.866, 0.78, 7.587], [6.665, 5.908, 23.12], [8.436, 0.383, 19.113], [4.916, 7.022, 22.829], [6.679, 6.933, 19.171], [6.664, 4.535, 24.592], [4.87, 4.4, 20.478], [1.418, 3.244, 24.22], [6.67, 8.337, 20.752], [3.167, 4.535, 24.591], [6.719, 0.372, 21.018], [8.416, 8.495, 24.216], [3.257, 1.508, 19.112], [1.419, 9.75, 22.633], [5.048, 0.547, 19.156], [8.404, 4.332, 20.484], [10.298, 3.178, 20.572], [3.165, 5.908, 23.117], [3.165, 9.785, 24.592], [10.166, 0.662, 23.116], [10.166, 4.538, 24.592], [3.166, 2.094, 24.646], [6.666, 7.344, 24.645], [1.353, 9.622, 20.502], [1.417, 4.499, 22.636], [10.092, 6.942, 19.109], [10.203, 5.715, 20.922], [3.158, 5.592, 21.003], [3.24, 10.079, 17.654], [7.229, 2.14, 14.793], [8.414, 4.5, 22.637], [8.416, 3.244, 24.219], [10.104, 6.888, 16.956], [10.166, 2.096, 24.644], [3.165, 7.344, 24.642], [4.916, 1.773, 22.829], [10.166, 7.347, 24.644], [8.258, 8.534, 15.357], [3.189, 8.538, 20.11], [10.151, 4.029, 15.322], [8.414, 9.749, 22.632], [8.43, 8.146, 18.917], [10.214, 8.354, 20.692], [8.407, 5.656, 19.001], [3.192, 0.381, 20.976], [8.415, 7.024, 22.828], [1.97, 5.729, 16.066], [6.655, 5.674, 20.952], [6.75, 1.667, 19.402], [1.015, 5.124, 18.66], [8.333, 2.943, 18.926], [10.036, 1.672, 19.289], [6.666, 0.659, 23.119], [10.152, 0.366, 21.014], [3.056, 3.13, 20.324], [10.165, 9.788, 24.585], [1.417, 8.494, 24.216], [4.916, 9.746, 22.635], [1.417, 1.776, 22.829], [8.451, 9.431, 20.541], [1.472, 4.483, 20.524], [4.917, 4.497, 22.634], [6.667, 2.094, 24.645], [6.666, 9.785, 24.591], [4.916, 8.492, 24.218], [6.59, 3.176, 20.746], [8.416, 1.775, 22.828], [3.166, 0.659, 23.12], [1.192, 3.928, 16.878], [1.416, 7.024, 22.827], [5.014, 9.53, 20.503], [10.165, 5.91, 23.12], [4.917, 3.243, 24.218], [6.714, 4.19, 16.724], [0.097, 2.435, 17.552], [7.919, 6.755, 15.636], [6.704, 7.031, 17.04], [1.186, 8.354, 18.729], [0.824, 7.095, 15.491], [6.396, 6.74, 14.383], [0.494, 2.929, 13.972], [2.031, 3.033, 15.078], [2.831, 2.887, 17.555], [5.258, 8.444, 18.677], [5.092, 2.979, 18.656], [6.881, 1.402, 17.281], [7.962, 2.73, 16.487], [6.351, 9.577, 16.604], [1.371, 0.704, 19.17], [5.113, 0.298, 14.864], [0.227, 1.163, 14.421], [4.736, 4.034, 17.065], [1.905, 8.544, 15.933], [3.094, 8.248, 18.128], [2.553, 0.52, 15.465]]}, "structure_after_r2SCAN": {"cell_angstrom": [10.5, 10.5, 30.0], "elements": "O O Si O O O O O O Si Si Si Si O O Si O Si O O O Si Si O O Si O O Si O O O O Si O Si Si O O Si O O O O O O O O Si O O O Si O O O O Si Si Si Si O Si Si O O O O O Si O O Hf O O Hf O Hf Hf O O O Hf Hf O O Hf O Hf O Hf O O O Hf O Hf O O O O O Hf O O O O O O O O O O O O O O O O Hf O O Hf Hf O O O Hf O O Hf Hf O O O Hf O O Hf Hf O Hf Hf Hf O O Te O O Te O Te O O O O O Te Sr O O O Te O Te Sr", "tags": "1100100101001000111011101110101010011110011010010110010101100001001110102121212121212111222222121111122122221112111121111112112222112222122121221111111111111111111111", "positions_angstrom": [[1.604, 2.587, 10.268], [4.55, 8.481, 10.012], [0.344, 5.976, 6.281], [9.718, 9.804, 5.469], [4.178, 1.846, 10.067], [4.152, 6.838, 7.968], [7.251, 0.693, 5.354], [8.566, 4.061, 11.31], [0.529, 8.757, 7.588], [7.162, 10.366, 11.397], [0.458, 9.596, 8.96], [3.5, 6.407, 6.541], [5.95, 6.316, 13.001], [6.832, 5.11, 6.831], [0.654, 3.058, 8.012], [5.507, 4.121, 6.699], [7.048, 10.329, 9.793], [9.507, 8.464, 11.281], [7.945, 5.594, 9.257], [6.113, 8.684, 7.973], [9.507, 2.1, 9.98], [5.319, 2.998, 9.681], [8.219, 5.617, 10.872], [4.323, 5.068, 6.084], [0.396, 8.948, 12.066], [1.829, 9.528, 11.482], [4.735, 5.224, 13.111], [5.189, 3.599, 8.207], [0.443, 2.1, 9.274], [5.562, 2.706, 5.827], [6.944, 5.967, 11.771], [8.28, 10.356, 7.557], [5.618, 10.099, 11.864], [6.818, 10.139, 8.24], [4.544, 0.043, 5.437], [2.86, 1.96, 11.05], [4.672, 3.803, 12.368], [2.232, 0.604, 11.69], [9.669, 9.077, 9.782], [5.759, 1.071, 5.991], [3.595, 9.379, 7.588], [5.283, 7.688, 12.564], [6.881, 2.601, 9.807], [9.48, 6.137, 7.21], [3.235, 2.992, 12.265], [8.721, 3.647, 7.561], [3.735, 7.748, 5.579], [1.747, 9.246, 9.889], [0.486, 8.895, 5.954], [7.815, 1.314, 11.798], [9.317, 6.822, 11.219], [1.92, 6.02, 6.758], [4.563, 8.34, 8.392], [5.355, 3.089, 15.708], [1.916, 9.595, 5.509], [5.056, 4.119, 10.818], [0.292, 7.362, 5.384], [4.66, 8.791, 11.609], [6.053, 2.177, 14.543], [8.717, 0.44, 6.085], [3.476, 9.358, 5.959], [0.119, 4.393, 5.802], [10.071, 3.192, 6.796], [8.177, 2.549, 10.777], [9.642, 1.796, 6.084], [0.574, 0.648, 8.584], [3.115, 8.823, 12.139], [5.871, 5.977, 18.852], [5.705, 2.792, 13.067], [8.234, 5.179, 7.698], [8.166, 9.165, 11.87], [5.866, 0.78, 7.587], [7.445, 6.37, 23.078], [9.224, 0.843, 19.06], [5.696, 7.484, 22.786], [7.436, 7.361, 19.15], [7.444, 4.997, 24.55], [5.643, 4.843, 20.456], [2.198, 3.707, 24.178], [7.426, 8.791, 20.725], [3.947, 4.998, 24.548], [7.49, 0.834, 20.959], [9.197, 8.957, 24.173], [4.031, 2.006, 19.126], [2.199, 10.212, 22.591], [5.791, 0.991, 19.115], [9.18, 4.772, 20.436], [11.107, 3.647, 20.499], [3.945, 6.37, 23.075], [3.946, 10.247, 24.55], [10.946, 1.124, 23.074], [10.946, 5.0, 24.55], [3.946, 2.557, 24.604], [7.446, 7.806, 24.602], [2.095, 10.09, 20.451], [2.198, 4.961, 22.594], [10.823, 7.425, 19.023], [10.975, 6.187, 20.885], [3.934, 6.062, 20.959], [4.058, 10.369, 17.519], [7.696, 2.407, 14.631], [9.194, 4.962, 22.595], [9.197, 3.706, 24.177], [10.722, 7.456, 16.888], [10.946, 2.558, 24.602], [3.945, 7.806, 24.6], [5.696, 2.235, 22.787], [10.946, 7.809, 24.601], [8.263, 8.764, 14.912], [3.942, 8.997, 20.11], [10.806, 4.67, 15.407], [9.195, 10.211, 22.59], [9.139, 8.605, 18.872], [10.96, 8.831, 20.625], [9.163, 6.104, 18.965], [3.958, 0.869, 20.926], [9.196, 7.486, 22.786], [2.619, 6.311, 16.03], [7.43, 6.125, 20.911], [7.531, 2.112, 19.329], [1.736, 5.664, 18.63], [9.115, 3.376, 18.898], [10.813, 2.148, 19.216], [7.446, 1.121, 23.077], [10.947, 0.851, 20.952], [3.825, 3.604, 20.307], [10.946, 10.25, 24.543], [2.197, 8.957, 24.174], [5.696, 10.208, 22.592], [2.198, 2.238, 22.787], [9.199, 9.898, 20.488], [2.23, 4.994, 20.494], [5.697, 4.959, 22.592], [7.447, 2.556, 24.603], [7.447, 10.248, 24.548], [5.697, 8.954, 24.176], [7.356, 3.612, 20.692], [9.196, 2.237, 22.786], [3.946, 1.121, 23.078], [1.899, 4.498, 16.869], [2.196, 7.486, 22.785], [5.787, 9.991, 20.483], [10.945, 6.372, 23.078], [5.697, 3.706, 24.176], [7.486, 4.475, 16.619], [0.92, 2.907, 17.494], [8.268, 7.025, 15.459], [7.282, 7.379, 16.989], [1.966, 8.804, 18.698], [1.383, 7.569, 15.395], [6.672, 6.404, 14.433], [1.072, 3.603, 13.998], [2.646, 3.559, 15.044], [3.603, 3.524, 17.564], [5.968, 8.85, 18.688], [5.855, 3.419, 18.599], [7.581, 1.727, 17.2], [8.59, 2.97, 16.238], [6.714, 9.981, 16.492], [2.178, 1.155, 19.068], [5.474, 0.724, 14.789], [0.631, 1.874, 14.4], [5.447, 4.483, 17.031], [2.351, 9.096, 15.7], [3.882, 8.613, 18.17], [2.928, 0.963, 15.562]]}, "run_times": ["melt and quench of 2 cells with the learned potential PET-MAD, 64 runs (166 atoms): 2,461 to 4,590 s each on 4 vCPUs (AMD EPYC, Intel Xeon).", "r²SCAN relaxation, 128 runs (166 atoms): 135 to 1,340 s each on 16 vCPUs (AMD EPYC, Intel Xeon).", "HSE06 single point, 3 runs (166 atoms): 553 to 999 s each on 16 vCPUs (AMD EPYC, Intel Xeon)."]}